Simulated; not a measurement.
{"formula": "Tl3InBr4", "space_group": "I4/mmm", "property": "refractive index and optical absorption", "method": {"name": "r²SCAN+rVV10 by independent particles, moved to HSE06's gap, without excitons, local fields, phonons or spin–orbit coupling", "program": "dft", "known_error": "In our tests on 54 crystals with direct gaps over 1.2 eV, it missed the refractive index measured below the gap by 3% on average, while Abbe numbers were about a quarter too high, and absorption near the edge was often only half the measured."}, "notes": ["The onsets share the error of HSE06's gap. In our tests on ten halides of Tl or Pb, HSE06 without spin–orbit coupling missed the measured gap by 0.3 eV on average, either way.", "In our tests on five halides of Tl or Pb, HSE06's gap with the coupling was 0.4 to 1.0 eV narrower than the measured one.", "Coordinates of k are in the reciprocal axes of the conventional cell.", "The remaining notes are on the crystal's structure and ground state.", "Without spin–orbit coupling, the gap in r²SCAN+rVV10 of a halide of Tl or Pb is typically about 10% too narrow.", "With spin–orbit coupling a gap in r²SCAN+rVV10 is usually too narrow, so it needn't be nearer the real one than the gap without."], "caution": "Some of these results are doubtful; see the notes after them.", "values": {"refractive_index_at_long_wavelengths": 2.27, "electronic_permittivity": 5.15, "refractive_index_at_589_nm": 2.49, "refractive_index_at_589_nm_by_polarisation": {"across c": 2.49, "along c": 2.48}, "birefringence_at_long_wavelengths": 0.004, "birefringence_at_589_nm": 0.009, "abbe_number": null, "onset_of_direct_absorption_at_1_per_μm_eV": 2.06, "onset_above_band_gap_eV": 0.08, "onset_of_direct_absorption_at_10_per_μm_eV": 3.34, "direct_absorption_at_589_nm_per_μm": 1.2, "efficiency_of_an_ideal_solar_cell_0.5_μm_thick_by_direct_absorption_percent": 19.5}, "structure": {"cell": {"a": 6.59, "c": 13.178}, "sites": [["Tl", "2a", 0, 0, 0], ["Tl", "4d", 0, 0.5, 0.25], ["In", "2b", 0, 0, 0.5], ["Br", "4c", 0, 0.5, 0], ["Br", "4e", 0, 0, 0.2512]], "relaxed_in": "r²SCAN+rVV10", "starting_structure": "a calculated one from the Alexandria database"}, "ground_state": {"method": "r²SCAN+rVV10", "program": "dft", "energy_above_hull_meV_per_atom": 44, "magnetic_order": "none"}, "notes_on_the_results": {"notes": ["Every transition is moved up by 0.43 eV, which makes the least direct gap 1.98 eV, as in HSE06. That is also its band gap.", "The transition across r²SCAN+rVV10's least direct gap, at the zone-boundary point k = (0.5, 0.5, 0), is allowed: its Kane energy 2|p|²/m is 1.33 eV, as a mean over polarisations (1.3 across c and 1.4 along c). That is summed over the 2 transitions within about 0.03 eV of the lowest.", "The polarisations' onsets lie close together: their spread, from where one reaches 1 per μm to where all do, is 0.02 eV.", "Up to 9 eV, the mean ε₂, smoothed by 0.1 eV, has a peak of 11 at 5.4 eV.", "Light of 589 nm lies above the direct gap, so the index there is the real part of a complex one, which we haven't tested and which can change fast with the wavelength. The mean index rises by 0.1252 from 656 to 486 nm, for an Abbe number of 11.9, which doesn't count, since the crystal absorbs at or near those wavelengths.", "Sunlight (AM1.5G) offers 15.0 mA/cm² above the band gap of 1.98 eV, of which a film 500 nm thick on a mirror, with no reflection at its front, absorbs 12.6. With only the radiative loss of a perfect absorber with that gap, a film's efficiency would be 19.5%.", "Spin–orbit coupling, which is left out, narrows the least direct gap by 0.22 eV, and may move the onsets by as much. The absorption at 589 nm could then be much stronger."]}, "run_times": {"this_property": ["HSE06 single point with band energies (8 atoms, 32 k-points, bands at 1 k-point): 9 s on 16 vCPUs (AMD EPYC).", "r²SCAN+rVV10 single point with independent-particle optics (8 atoms, 75 k-points, 89 bands, k·p interpolation between the k-points): 49 s on 4 vCPUs (Intel Xeon).", "r²SCAN+rVV10 single point with independent-particle optics (8 atoms, 75 k-points, 1 k-point for the optics, 17 empty bands): 10 s on 4 vCPUs (AMD EPYC).", "Together these used 6.3 vCPU-minutes."]}}